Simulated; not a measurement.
{"kind": "a ferroelectric domain wall's energy and its barrier to moving", "material": "GaN", "phase": "wurtzite (P6₃mc), whose non-polar parent has flat hexagonal layers. That phase is assumed, and needn't be the stable one, nor switch in practice", "condition": "a bulk crystal strained across its polar axis, by +3% in both directions, with c relaxed, as in a film", "wall": "180° wall on (31-40), an IDB* with a kink every 3½ cells, whose step moves those kinks", "method": "Plane-wave PAW DFT at 0 K, with no applied field and no zero-point energy, in our DFT code, whose builds are named with the runs below. The main method is r²SCAN+rVV10, on whose forces the structures were relaxed. The periodic cell has 140 sites and two walls, and is 28 Å long. Its first two vectors are the single domain's, and its third was free, under that domain's own stress, so that the energies are enthalpies. The two domains were joined at a plane and relaxed, from 3 starts. The learned potential PET-MAD then relaxed 15 shaken or shifted copies of one wall, and found no other low form that passed our tests. The step is a climbing elastic band of 7 images, on which one wall moves by 0.79 Å to its next like place, everywhere at once. PET-MAD relaxed 4 starting paths, and DFT 1 of them, with steps that the potential proposed. All that was done again in r²SCAN and PBEsol, each from its own relaxed crystal. The values in LDA and HSE06 are single points on the main method's structures, stretched to each one's own lattice, which tend to agree better than separate relaxations would. Our DFT code's energies are on a 4×2×1 k-mesh through Γ, where the relaxations had it shifted, at a cutoff of 540 eV (510 in HSE06). Its search for lower electronic states was on for each of those points, which were closed shells, without spin. A real wall moves far more easily, by small nuclei and with the help of heat.", "numerical_checks": "In a few early wurtzites and PbTiO₃, VASP's wall energies and barriers on the same structures lay within 3% of these. In 19 walls a search three times as wide changed no energy by over 0.1%, and lowered no barrier by over 3.4 mJ/m² (7%). In short cells of 17 wurtzites and PbTiO₃ the RPA's wall energies lay 3 to 14% over r²SCAN's, and its barriers within 9%. In AgI, CuI and CuBr its energies were 25 to 290% higher, and its barriers up to 41%. In nine fluorites its energies lay within 3%, but for the Pbca wall's, which were about 10 mJ/m² (35 to 71%) lower, and its barriers were up to 54% higher. In longer cells GaN's values moved by under 1%, and the energy and barrier of PbTiO₃'s 90° wall by 1.5 and 11%.", "series": ["The 180° wall on (31-40), an IDB* with a kink every 3½ cells, whose step moves those kinks, in bulk GaN that is strained across its polar axis, changing the biaxial strain"], "lab_check": "No measured barrier or binding energy was found, nor any directly measured wall energy, so those are unchecked. The main method met five of six marks on walls' structure and gap, which were set beforehand. At GaN's (10-10) wall one domain's Ga layers lie 7.5 pm along c from the other's N layers, against a measured 8 ± 1 (7% less), and the wall expands by 4.7 pm, against 0 ± 4, which is the miss (1.7% of the planes' spacing; Labat et al., doi:10.1021/acsnano.5b03857). That plane is lower than (11-20), as is seen. The gap there is unchanged within 0.4%, where luminescence suggests a fall of 0.55% (arXiv:1607.04036). That met its mark only barely, so small changes of a gap shouldn't be trusted. In GaN with 31% Sc, the steps between facing columns are 2% larger for the metals, and 15% smaller for N, than those imaged in a film that its authors modelled at that share (arXiv:2312.08645).", "wall_energy_mJ_per_m2": {"r²SCAN+rVV10": 316.3, "r²SCAN": 298.5, "PBEsol": 293.8, "LDA": 320.2, "HSE06": 288.9}, "barrier_to_one_step_mJ_per_m2": {"r²SCAN+rVV10": 123.4, "r²SCAN": 123.8, "PBEsol": 117.9, "LDA": 124.7, "HSE06": 124.1}, "agreement": "The methods agree on the sign of the wall's energy, and span 10% of the largest value. The methods agree on the sign of the barrier, and span 5% of the largest value.", "frame": "The wall lies in the xy plane, with the domain A above it and B below, and a step moves it upwards, so that B grows. From the non-polar parent, A's cations are shifted against its anions towards +x, and B's towards −x, and at a 90° wall both towards +z as well. A row is a line of atoms along x.", "in_r²SCAN+rVV10": {"single_domain": {"lattice_Å": {"a": 3.272, "c": 5.099}, "tensile_stress_GPa": {"a": 12.1, "c": 0.0}, "change_of_polarisation_as_the_wall_passes_by_Berry_phases_µC_per_cm2": 246.8}, "expansion_across_the_wall_pm": 5, "offset_of_A's_cation_lattice_from_B's_along_x_and_y_pm": [68, 0], "rows_across_the_wall": {"columns": "element, height above the wall (Å), shift along x (Å) from the middle of its three anions in the basal plane and the two along c", "rows": ["Ga -6.4 -0.593", "Ga -6.2 -0.593", "Ga -5.6 -0.593", "Ga -5.4 -0.592", "Ga -4.8 -0.595", "Ga -4.6 -0.592", "Ga -4.1 -0.597", "Ga -3.8 -0.594", "Ga -3.3 -0.596", "Ga -3.0 -0.592", "Ga -2.5 -0.595", "Ga -2.2 -0.589", "Ga -1.7 -0.471", "Ga -1.4 -0.591", "Ga -0.9 -0.472", "Ga -0.7 -0.469", "Ga -0.1 -0.470", "Ga 0.1 0.470", "Ga 0.7 0.468", "Ga 0.9 0.472", "Ga 1.4 0.591", "Ga 1.7 0.471", "Ga 2.2 0.589", "Ga 2.5 0.595", "Ga 3.0 0.592", "Ga 3.3 0.596", "Ga 3.8 0.594", "Ga 4.1 0.597", "Ga 4.6 0.591", "Ga 4.8 0.595", "Ga 5.4 0.592", "Ga 5.6 0.593", "Ga 6.2 0.593", "Ga 6.4 0.593", "Ga 6.9 0.593"]}, "bonds_and_charges": {"about": "An ion's neighbours are the counter-ions within 1.27 times the mean of its three shortest bonds.", "in_a_domain": {"Ga": {"ions_by_number_of_neighbours": {"4": 2}, "shortest_mean_longest_bond_Å": [1.957, 1.974, 1.98], "least_and_most_Bader_charge": [1.66, 1.66]}, "N": {"least_and_most_Bader_charge": [-1.66, -1.66]}}, "within_2.9_Å_of_the_wall": {"Ga": {"ions_by_number_of_neighbours": {"4": 14}, "shortest_mean_longest_bond_Å": [1.945, 1.971, 1.992], "least_and_most_Bader_charge": [1.65, 1.67]}, "N": {"least_and_most_Bader_charge": [-1.67, -1.65]}}, "the_same_at_the_top_of_the_step": {"Ga": {"ions_by_number_of_neighbours": {"4": 15}, "shortest_mean_longest_bond_Å": [1.929, 1.977, 2.426], "least_and_most_Bader_charge": [1.63, 1.67]}, "N": {"least_and_most_Bader_charge": [-1.69, -1.65]}}}, "step": {"wall's_area_in_the_cell_Å2": 60.2, "images'_energies_meV": [0, 160, 401, 463, 385, 463, 395, 158, 0], "share_of_the_step's_dipole_by_formal_charges": [0.0, 0.11, 0.24, 0.33, 0.5, 0.67, 0.77, 0.89, 1.0], "furthest_move": "Ga, by 0.64 Å", "order": "The cell's 2 moving rows go one after another.", "field_that_would_tilt_every_image_below_the_start_to_first_order_MV_per_cm": 23.0}}, "in_r²SCAN": {"lattice_Å": {"a": 3.279, "c": 5.111}, "tensile_stress_GPa": {"a": 12.0, "c": 0.0}, "change_of_polarisation_as_the_wall_passes_by_Berry_phases_µC_per_cm2": 246.3}, "in_PBEsol": {"lattice_Å": {"a": 3.278, "c": 5.11}, "tensile_stress_GPa": {"a": 11.4, "c": 0.0}, "change_of_polarisation_as_the_wall_passes_by_Berry_phases_µC_per_cm2": 246.4}, "band_edges": {"about": "On the k-mesh, with the potentials lined up in the middles of the domains.", "r²SCAN+rVV10": {"gap_of_a_single_domain_eV": 1.976, "gap_of_the_cell_with_walls_eV": 1.947, "shifts_of_its_valence_and_conduction_edges_eV": [0.04, 0.01]}, "HSE06": {"gap_of_a_single_domain_eV": 2.799, "gap_of_the_cell_with_walls_eV": 2.773, "shifts_of_its_valence_and_conduction_edges_eV": [0.04, 0.01]}}, "structure_in_r²SCAN+rVV10": {"about": "The atoms within 5.5 Å of the plane where the domains were joined, in Å.", "cell": [[5.099, 0.0, 0.0], [0.0, 11.798, 0.0], [0.0, 6.81, 27.619]], "atoms": ["Ga -0.416 0.355 -5.394", "N 2.726 0.356 -5.397", "Ga 2.131 2.172 -4.878", "N 0.176 2.172 -4.873", "Ga -0.415 8.977 -4.609", "N 2.726 8.976 -4.612", "Ga 2.130 -1.009 -4.095", "N 0.176 -1.007 -4.087", "Ga -0.417 5.803 -3.827", "N 2.726 5.799 -3.827", "Ga 2.131 7.612 -3.307", "N 0.176 7.615 -3.300", "Ga -0.416 2.622 -3.034", "N 2.729 2.629 -3.043", "Ga 2.131 4.438 -2.512", "N 0.179 4.437 -2.518", "Ga -0.415 -0.550 -2.243", "N 2.732 -0.555 -2.258", "Ga 2.151 1.254 -1.765", "N 0.165 1.257 -1.751", "Ga -0.416 8.078 -1.458", "N 2.732 8.070 -1.470", "Ga 2.152 9.876 -0.973", "N 0.166 9.882 -0.961", "Ga -0.397 4.930 -0.701", "N 2.717 4.911 -0.699", "Ga 2.153 6.699 -0.183", "N 0.168 6.715 -0.171", "Ga 0.239 1.728 0.183", "N 2.224 1.712 0.172", "Ga 2.789 3.497 0.701", "N -0.325 3.516 0.699", "Ga 0.240 10.349 0.973", "N 2.226 10.344 0.962", "Ga 2.808 0.349 1.458", "N -0.340 0.357 1.471", "Ga 0.240 7.173 1.765", "N 2.227 7.170 1.752", "Ga 2.807 8.977 2.244", "N -0.340 8.982 2.259", "Ga 0.261 3.989 2.512", "N 2.213 3.990 2.518", "Ga 2.808 5.805 3.034", "N -0.337 5.798 3.043", "Ga 0.261 0.815 3.307", "N 2.216 0.812 3.300", "Ga 2.809 2.624 3.827", "N -0.334 2.628 3.827", "Ga 0.262 9.436 4.096", "N 2.216 9.434 4.088", "Ga 2.807 11.248 4.610", "N -0.334 11.250 4.613", "Ga 0.261 6.255 4.878", "N 2.216 6.255 4.874", "Ga 2.807 8.072 5.396", "N -0.334 8.071 5.398"]}, "run_times": ["r²SCAN+rVV10 relaxation of the unit cell in our DFT code, with starts or steps proposed by the learned potential PET-MAD, and its Berry phases, 2 runs (4 atoms): 25 to 32 s each on 8 vCPUs (AMD EPYC).", "r²SCAN+rVV10 relaxations and elastic bands of a clean wall in our DFT code, with starts or steps proposed by the learned potential PET-MAD (140 atoms): 2,082 s on 8 vCPUs (AMD EPYC).", "r²SCAN+rVV10 single points in our DFT code, with a search for lower electronic states (140 atoms): 226 s on 8 vCPUs (AMD EPYC).", "LDA relaxation of the unit cell in our DFT code, with starts or steps proposed by the learned potential PET-MAD, and its Berry phases, 2 runs (4 atoms): 28 to 38 s each on 8 vCPUs (AMD EPYC).", "LDA single points in our DFT code, with a search for lower electronic states (140 atoms): 134 s on 8 vCPUs (AMD EPYC).", "HSE06 relaxation of the unit cell in our DFT code, with starts or steps proposed by the learned potential PET-MAD, 2 runs (4 atoms): 28 to 29 s each on 8 vCPUs (AMD EPYC).", "HSE06 single points in our DFT code, with a search for lower electronic states (140 atoms): 65 s on one H200.", "r²SCAN relaxation of the unit cell in our DFT code, with starts or steps proposed by the learned potential PET-MAD, and its Berry phases, 2 runs (4 atoms): 25 to 29 s each on 8 vCPUs (AMD EPYC).", "r²SCAN relaxations and elastic bands of a clean wall in our DFT code, with starts or steps proposed by the learned potential PET-MAD (140 atoms): 2,330 s on 8 vCPUs (AMD EPYC).", "r²SCAN single points in our DFT code, with a search for lower electronic states (140 atoms): 179 s on 8 vCPUs (AMD EPYC).", "PBEsol relaxation of the unit cell in our DFT code, with starts or steps proposed by the learned potential PET-MAD, and its Berry phases, 2 runs (4 atoms): 22 to 34 s each on 8 vCPUs (AMD EPYC).", "PBEsol relaxations and elastic bands of a clean wall in our DFT code, with starts or steps proposed by the learned potential PET-MAD (140 atoms): 1,490 s on 8 vCPUs (AMD EPYC).", "PBEsol single points in our DFT code, with a search for lower electronic states (140 atoms): 212 s on 8 vCPUs (AMD EPYC)."]}